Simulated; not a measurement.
{"formula": "Li2ZnGeS4", "space_group": "Pna2_1", "property": "Bader charges", "method": {"name": "r²SCAN, with Bader's analysis of the density", "program": "our DFT code", "known_error": "In our tests on over 100 crystals, our DFT code's and VASP's mean charges of an element differed by 0.01 e in the median, and by about 0.3 e at most, in perchlorates, where our DFT code's match a calculation with all the electrons."}, "notes": ["A Bader charge is not an oxidation state: in a salt it's usually smaller, and in an alloy it also counts how the atoms share the space.", "Our own script averages the atoms' charges, and gives any maximum of the density on a bond between two like atoms of a non-metal or metalloid to those atoms.", "The remaining notes are on the crystal's structure and ground state.", "The gap in r²SCAN is typically 20 to 30% too narrow, by our tests."], "values": {"mean_charges_e": {"Li": 0.89, "Zn": 0.97, "Ge": 1.47, "S": -1.05}, "mean_basin_volumes_Å3": {"Li": 3.7, "Zn": 13.3, "Ge": 12.8, "S": 31.7}}, "structure": {"cell": {"a": 13.083, "b": 7.849, "c": 6.243}, "sites": [["Li", "4a", 0.0783, 0.2416, 0], ["Li", "4a", 0.1621, 0.9933, 0.4946], ["Zn", "4a", 0.1621, 0.4862, 0.4945], ["Ge", "4a", 0.0889, 0.7363, 0.9942], ["S", "4a", 0.0718, 0.2461, 0.6077], ["S", "4a", 0.0945, 0.7346, 0.6381], ["S", "4a", 0.1644, 0.5041, 0.1191], ["S", "4a", 0.1666, 0.9719, 0.108]], "relaxed_in": "r²SCAN", "starting_structure": "a measured one from the Crystallography Open Database"}, "ground_state": {"method": "r²SCAN", "program": "our DFT code", "energy_above_hull_meV_per_atom": 0, "magnetic_order": "none"}, "run_times": {"this_property": ["Our DFT code, r²SCAN single point with Bader charges (32 atoms, 72 k-points): 25 s on 16 vCPUs (AMD EPYC)."]}}